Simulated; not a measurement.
{"material": "amorphous AlNbO₄ on GaN", "family": "amorphous insulators on GaN and silicon carbide", "design": {"channel": "GaN", "host": "Nb", "guest": "Al", "share": 0.5, "nitrogen": 0}, "what": "one periodic stack of amorphous AlNbO₄ and GaN(0001), with two interfaces", "formula": "Al19Ga120Nb19H18N120O85", "method": "Quenched from the melt with the learned potential PET-MAD, and partly relaxed in r²SCAN with the channel's inner planes held. The barriers use this stack's line-up, HSE06 edges for the channel, and dielectric-dependent PBE0 edges for the vibrating glass. The channel is two mirrored halves, whose backs are capped with hydrogen and face each other across a gap.", "check_against_measurements": {"summary": "Barriers for holes were compared with 18 photoemission values from three groups, mostly of simple oxides on GaN. A change of insulator within one group's values was 0.63 eV off, against 1.03 eV for predicting no change, but among the metal oxides alone it was hardly better than predicting no change. Barriers for electrons failed the same check (1.6 eV off, no better than no change), and oxynitrides, the interface's own dipole and the other properties are unchecked.", "properties": {"barrier for holes": {"bar": "missed, with an error in a change of 0.63 eV, where 0.5 was allowed and predicting no change gives 1.03", "least_change_taken_as_resolved": "0.65 eV"}}, "failed": {"barrier for electrons": "an error in a change of 1.63 eV, against a bar of 0.50 and 1.60 for predicting no change"}}, "known_limit": "Against 12 measured cases on GaN and SiC, ten of this method's conduction edges were within about 0.8 eV, as often high as low. MgO's was about 3 eV too low, and that of an oxide of Al and Ti 1.5 eV too high. So a change in the barrier for electrons between insulators was no better than predicting none.", "caveats": ["By our own rule, a cell is partly crystallised if its cations' strongest Bragg peak is over half a perfect crystal's. Glassy ones have 0.15 to 0.4 of it, and some lie between.", "The hybrid's gaps of these glasses can miss those of real films by about 2 eV either way. Silica's is 9.9 eV against a measured 8.9 (Afanas'ev and Stesmans, 2000), and MgO's barriers on GaN are 2.3 eV for holes and 0.1 for electrons, against a measured 1.2 and 2.8 (Supardan and colleagues, 2019)."], "against_photoemission": "This very pair wasn't compared. In the check's Al₂O₃ on GaN, the insulator's conduction edge over the channel's valence edge is 0.13 eV above the median of 3 series of measurements (whose values span 0.8 eV), and the barrier for holes is within 0.1 eV of the median of 2 series of measurements (whose values span 0.8 eV). In the check's Al₀.₆₄Ti₀.₃₆O₁.₆₈ on GaN, the insulator's conduction edge over the channel's valence edge is 1.55 eV above one group's measured value, and the barrier for holes is 0.66 eV above one group's measured value. This design may miss by another amount.", "quench_ps": 13.8, "partly_crystallised": false, "strongest_bragg_peak_of_the_cations": 0.225, "barriers_ev": {"electrons": 1.315, "holes": 1.398}, "r2scan_gap_at_one_k_point_ev": 2.242, "largest_force_left_ev_angstrom": 0.266, "structure_from_learned_potential": {"lattice_angstrom": [[9.567, 5.524, 0.0], [-9.567, 5.524, 0.0], [0.0, 0.0, 47.954]], "sites_fractional": [["Ga", 0.0007, 0.5027, 0.5821], ["Ga", 0.1661, 0.8381, 0.5864], ["Ga", 0.9983, 0.005, 0.5823], ["Ga", 0.1676, 0.3342, 0.582], ["Ga", 0.3313, 0.6663, 0.5836], ["Ga", 0.334, 0.1658, 0.5854], ["Ga", 0.5, 0.4986, 0.5845], ["Ga", 0.6592, 0.8293, 0.5876], ["Ga", 0.5006, 0.001, 0.5862], ["Ga", 0.6687, 0.3385, 0.5851], ["Ga", 0.8336, 0.6707, 0.5859], ["Ga", 0.8314, 0.1715, 0.5831], ["N", 0.1674, 0.6717, 0.5718], ["N", 0.3353, 0.9996, 0.5721], ["N", 0.1684, 0.1668, 0.5705], ["N", 0.3349, 0.5003, 0.5709], ["N", 0.4982, 0.8337, 0.5718], ["N", 0.5019, 0.3353, 0.5712], ["N", 0.6657, 0.6679, 0.5726], ["N", 0.8255, 0.9987, 0.5723], ["N", 0.6644, 0.1701, 0.5719], ["N", 0.8324, 0.5053, 0.5713], ["N", 0.9977, 0.8361, 0.5713], ["N", 0.0004, 0.3349, 0.5699], ["Ga", 0.1673, 0.6684, 0.5309], ["Ga", 0.3337, 0.9997, 0.5315], ["Ga", 0.1677, 0.1664, 0.5303], ["Ga", 0.3342, 0.5002, 0.5304], ["Ga", 0.5005, 0.8339, 0.5313], ["Ga", 0.5003, 0.3335, 0.531], ["Ga", 0.6669, 0.6673, 0.5316], ["Ga", 0.8313, 0.9989, 0.5311], ["Ga", 0.6655, 0.167, 0.531], ["Ga", 0.8322, 0.5008, 0.5308], ["Ga", 0.9998, 0.833, 0.531], ["Ga", 0.9999, 0.3334, 0.5299], ["N", 0.0, 0.5, 0.5176], ["N", 0.1667, 0.8333, 0.5176], ["N", 0.0, 0.0, 0.5176], ["N", 0.1667, 0.3333, 0.5176], ["N", 0.3333, 0.6667, 0.5176], ["N", 0.3333, 0.1667, 0.5176], ["N", 0.5, 0.5, 0.5176], ["N", 0.6667, 0.8333, 0.5176], ["N", 0.5, 0.0, 0.5176], ["N", 0.6667, 0.3333, 0.5176], ["N", 0.8333, 0.6667, 0.5176], ["N", 0.8333, 0.1667, 0.5176], ["Ga", 0.0, 0.5, 0.4768], ["Ga", 0.1667, 0.8333, 0.4768], ["Ga", 0.0, 0.0, 0.4768], ["Ga", 0.1667, 0.3333, 0.4768], ["Ga", 0.3333, 0.6667, 0.4768], ["Ga", 0.3333, 0.1667, 0.4768], ["Ga", 0.5, 0.5, 0.4768], ["Ga", 0.6667, 0.8333, 0.4768], ["Ga", 0.5, 0.0, 0.4768], ["Ga", 0.6667, 0.3333, 0.4768], ["Ga", 0.8333, 0.6667, 0.4768], ["Ga", 0.8333, 0.1667, 0.4768], ["N", 0.1667, 0.6667, 0.4634], ["N", 0.3333, 1.0, 0.4634], ["N", 0.1667, 0.1667, 0.4634], ["N", 0.3333, 0.5, 0.4634], ["N", 0.5, 0.8333, 0.4634], ["N", 0.5, 0.3333, 0.4634], ["N", 0.6667, 0.6667, 0.4634], ["N", 0.8333, 1.0, 0.4634], ["N", 0.6667, 0.1667, 0.4634], ["N", 0.8333, 0.5, 0.4634], ["N", 0.0, 0.8333, 0.4634], ["N", 1.0, 0.3333, 0.4634], ["Ga", 0.1667, 0.6667, 0.4226], ["Ga", 0.3333, 1.0, 0.4226], ["Ga", 0.1667, 0.1667, 0.4226], ["Ga", 0.3333, 0.5, 0.4226], ["Ga", 0.5, 0.8333, 0.4226], ["Ga", 0.5, 0.3333, 0.4226], ["Ga", 0.6667, 0.6667, 0.4226], ["Ga", 0.8333, 1.0, 0.4226], ["Ga", 0.6667, 0.1667, 0.4226], ["Ga", 0.8333, 0.5, 0.4226], ["Ga", 0.0, 0.8333, 0.4226], ["Ga", 1.0, 0.3333, 0.4226], ["N", 0.0, 0.5, 0.4093], ["N", 0.1667, 0.8333, 0.4093], ["N", 0.0, 0.0, 0.4093], ["N", 0.1667, 0.3333, 0.4093], ["N", 0.3333, 0.6667, 0.4093], ["N", 0.3333, 0.1667, 0.4093], ["N", 0.5, 0.5, 0.4093], ["N", 0.6667, 0.8333, 0.4093], ["N", 0.5, 0.0, 0.4093], ["N", 0.6667, 0.3333, 0.4093], ["N", 0.8333, 0.6667, 0.4093], ["N", 0.8333, 0.1667, 0.4093], ["Ga", 0.0, 0.5, 0.3685], ["Ga", 0.1667, 0.8333, 0.3685], ["Ga", 0.0, 0.0, 0.3685], ["Ga", 0.1667, 0.3333, 0.3685], ["Ga", 0.3333, 0.6667, 0.3685], ["Ga", 0.3333, 0.1667, 0.3685], ["Ga", 0.5, 0.5, 0.3685], ["Ga", 0.6667, 0.8333, 0.3685], ["Ga", 0.5, 0.0, 0.3685], ["Ga", 0.6667, 0.3333, 0.3685], ["Ga", 0.8333, 0.6667, 0.3685], ["Ga", 0.8333, 0.1667, 0.3685], ["N", 0.1667, 0.6667, 0.3551], ["N", 0.3333, 1.0, 0.3551], ["N", 0.1667, 0.1667, 0.3551], ["N", 0.3333, 0.5, 0.3551], ["N", 0.5, 0.8333, 0.3551], ["N", 0.5, 0.3333, 0.3551], ["N", 0.6667, 0.6667, 0.3551], ["N", 0.8333, 1.0, 0.3551], ["N", 0.6667, 0.1667, 0.3551], ["N", 0.8333, 0.5, 0.3551], ["N", 0.0, 0.8333, 0.3551], ["N", 1.0, 0.3333, 0.3551], ["H", 0.3333, 1.0, 0.3338], ["H", 0.1667, 0.1667, 0.3338], ["H", 0.3333, 0.5, 0.3338], ["H", 0.5, 0.8333, 0.3338], ["H", 0.6667, 0.6667, 0.3338], ["H", 0.6667, 0.1667, 0.3338], ["H", 0.8333, 0.5, 0.3338], ["H", 0.0, 0.8333, 0.3338], ["H", 1.0, 0.3333, 0.3338], ["Ga", 0.0061, 0.5029, 0.0004], ["Ga", 0.1719, 0.841, 0.0018], ["Ga", 0.9956, 0.9976, 0.9999], ["Ga", 0.1712, 0.3339, 1.0], ["Ga", 0.3327, 0.6641, 0.0005], ["Ga", 0.3398, 0.1726, 0.0027], ["Ga", 0.5026, 0.5047, 0.0032], ["Ga", 0.6683, 0.8371, 0.9989], ["Ga", 0.4987, 0.9989, 0.9985], ["Ga", 0.6742, 0.3343, 0.9985], ["Ga", 0.8332, 0.6663, 0.0024], ["Ga", 0.8366, 0.1715, 0.9989], ["N", 0.1695, 0.6721, 0.0132], ["N", 0.3377, 0.0044, 0.0143], ["N", 0.165, 0.1639, 0.0129], ["N", 0.3325, 0.5006, 0.0152], ["N", 0.5001, 0.8318, 0.0129], ["N", 0.5104, 0.339, 0.014], ["N", 0.6709, 0.6743, 0.014], ["N", 0.8328, 0.0037, 0.013], ["N", 0.667, 0.1645, 0.0124], ["N", 0.8376, 0.5005, 0.0135], ["N", 0.0016, 0.8356, 0.0142], ["N", 0.0028, 0.3335, 0.0135], ["Ga", 0.1671, 0.6671, 0.0542], ["Ga", 0.3346, 0.0004, 0.0546], ["Ga", 0.1658, 0.1663, 0.054], ["Ga", 0.3325, 0.5001, 0.0549], ["Ga", 0.5003, 0.8332, 0.0536], ["Ga", 0.5025, 0.3342, 0.0545], ["Ga", 0.6674, 0.6687, 0.0545], ["Ga", 0.8329, 0.0006, 0.0538], ["Ga", 0.6666, 0.166, 0.0533], ["Ga", 0.8337, 0.4992, 0.0541], ["Ga", 0.0005, 0.8342, 0.0545], ["Ga", 0.0002, 0.3327, 0.0539], ["N", 0.0, 0.5, 0.0675], ["N", 0.1667, 0.8333, 0.0675], ["N", 0.0, 0.0, 0.0675], ["N", 0.1667, 0.3333, 0.0675], ["N", 0.3333, 0.6667, 0.0675], ["N", 0.3333, 0.1667, 0.0675], ["N", 0.5, 0.5, 0.0675], ["N", 0.6667, 0.8333, 0.0675], ["N", 0.5, 0.0, 0.0675], ["N", 0.6667, 0.3333, 0.0675], ["N", 0.8333, 0.6667, 0.0675], ["N", 0.8333, 0.1667, 0.0675], ["Ga", 0.0, 0.5, 0.1083], ["Ga", 0.1667, 0.8333, 0.1083], ["Ga", 0.0, 0.0, 0.1083], ["Ga", 0.1667, 0.3333, 0.1083], ["Ga", 0.3333, 0.6667, 0.1083], ["Ga", 0.3333, 0.1667, 0.1083], ["Ga", 0.5, 0.5, 0.1083], ["Ga", 0.6667, 0.8333, 0.1083], ["Ga", 0.5, 0.0, 0.1083], ["Ga", 0.6667, 0.3333, 0.1083], ["Ga", 0.8333, 0.6667, 0.1083], ["Ga", 0.8333, 0.1667, 0.1083], ["N", 0.1667, 0.6667, 0.1217], ["N", 0.3333, 1.0, 0.1217], ["N", 0.1667, 0.1667, 0.1217], ["N", 0.3333, 0.5, 0.1217], ["N", 0.5, 0.8333, 0.1217], ["N", 0.5, 0.3333, 0.1217], ["N", 0.6667, 0.6667, 0.1217], ["N", 0.8333, 1.0, 0.1217], ["N", 0.6667, 0.1667, 0.1217], ["N", 0.8333, 0.5, 0.1217], ["N", 0.0, 0.8333, 0.1217], ["N", 1.0, 0.3333, 0.1217], ["Ga", 0.1667, 0.6667, 0.1625], ["Ga", 0.3333, 1.0, 0.1625], ["Ga", 0.1667, 0.1667, 0.1625], ["Ga", 0.3333, 0.5, 0.1625], ["Ga", 0.5, 0.8333, 0.1625], ["Ga", 0.5, 0.3333, 0.1625], ["Ga", 0.6667, 0.6667, 0.1625], ["Ga", 0.8333, 1.0, 0.1625], ["Ga", 0.6667, 0.1667, 0.1625], ["Ga", 0.8333, 0.5, 0.1625], ["Ga", 0.0, 0.8333, 0.1625], ["Ga", 1.0, 0.3333, 0.1625], ["N", 0.0, 0.5, 0.1758], ["N", 0.1667, 0.8333, 0.1758], ["N", 0.0, 0.0, 0.1758], ["N", 0.1667, 0.3333, 0.1758], ["N", 0.3333, 0.6667, 0.1758], ["N", 0.3333, 0.1667, 0.1758], ["N", 0.5, 0.5, 0.1758], ["N", 0.6667, 0.8333, 0.1758], ["N", 0.5, 0.0, 0.1758], ["N", 0.6667, 0.3333, 0.1758], ["N", 0.8333, 0.6667, 0.1758], ["N", 0.8333, 0.1667, 0.1758], ["Ga", 0.0, 0.5, 0.2166], ["Ga", 0.1667, 0.8333, 0.2166], ["Ga", 0.0, 0.0, 0.2166], ["Ga", 0.1667, 0.3333, 0.2166], ["Ga", 0.3333, 0.6667, 0.2166], ["Ga", 0.3333, 0.1667, 0.2166], ["Ga", 0.5, 0.5, 0.2166], ["Ga", 0.6667, 0.8333, 0.2166], ["Ga", 0.5, 0.0, 0.2166], ["Ga", 0.6667, 0.3333, 0.2166], ["Ga", 0.8333, 0.6667, 0.2166], ["Ga", 0.8333, 0.1667, 0.2166], ["N", 0.1667, 0.6667, 0.23], ["N", 0.3333, 1.0, 0.23], ["N", 0.1667, 0.1667, 0.23], ["N", 0.3333, 0.5, 0.23], ["N", 0.5, 0.8333, 0.23], ["N", 0.5, 0.3333, 0.23], ["N", 0.6667, 0.6667, 0.23], ["N", 0.8333, 1.0, 0.23], ["N", 0.6667, 0.1667, 0.23], ["N", 0.8333, 0.5, 0.23], ["N", 0.0, 0.8333, 0.23], ["N", 1.0, 0.3333, 0.23], ["H", 0.3333, 1.0, 0.2513], ["H", 0.1667, 0.1667, 0.2513], ["H", 0.3333, 0.5, 0.2513], ["H", 0.5, 0.8333, 0.2513], ["H", 0.6667, 0.6667, 0.2513], ["H", 0.6667, 0.1667, 0.2513], ["H", 0.8333, 0.5, 0.2513], ["H", 0.0, 0.8333, 0.2513], ["H", 1.0, 0.3333, 0.2513], ["Al", 0.8963, 0.352, 0.9422], ["Al", 0.976, 0.2885, 0.8341], ["O", 0.9207, 0.2566, 0.87], ["O", 0.4659, 0.155, 0.7281], ["O", 0.7904, 0.4762, 0.8218], ["O", 0.1472, 0.8608, 0.623], ["O", 0.5036, 0.159, 0.9199], ["O", 0.2024, 0.5515, 0.712], ["O", 0.8587, 0.1788, 0.9588], ["O", 0.6039, 0.2497, 0.7809], ["Nb", 0.3956, 0.4001, 0.9375], ["Nb", 0.3038, 0.0723, 0.933], ["O", 0.0056, 0.5678, 0.8657], ["O", 0.1717, 0.4138, 0.8538], ["O", 0.7909, 0.8653, 0.8115], ["O", 0.4853, 0.4544, 0.8502], ["O", 0.1097, 0.0105, 0.8023], ["O", 0.2065, 0.3567, 0.9625], ["O", 0.7911, 0.0041, 0.6638], ["Nb", 0.9649, 0.9032, 0.8261], ["O", 0.8506, 0.7133, 0.6244], ["Al", 0.8105, 0.6679, 0.6602], ["O", 0.8146, 0.399, 0.9141], ["O", 0.0503, 0.1712, 0.7624], ["O", 0.9358, 0.8464, 0.6696], ["O", 0.9808, 0.2853, 0.7204], ["Nb", 0.4361, 0.6036, 0.6458], ["O", 0.3641, 0.1847, 0.6219], ["O", 0.052, 0.3952, 0.9191], ["Nb", 0.6161, 0.1668, 0.7044], ["Al", 0.8838, 0.5506, 0.8926], ["O", 0.5379, 0.9926, 0.6238], ["O", 0.6731, 0.3576, 0.6247], ["O", 0.7239, 0.24, 0.6709], ["O", 0.3096, 0.2201, 0.9152], ["O", 0.8473, 0.675, 0.9641], ["Al", 0.0103, 0.8754, 0.6345], ["O", 0.0981, 0.984, 0.9199], ["O", 0.0688, 0.5768, 0.7656], ["Nb", 0.9924, 0.8099, 0.9433], ["O", 0.9891, 0.9427, 0.8638], ["O", 0.3282, 0.9392, 0.7635], ["O", 0.2314, 0.3011, 0.7144], ["O", 0.3227, 0.6257, 0.6213], ["Nb", 0.5776, 0.443, 0.7015], ["O", 0.7333, 0.9877, 0.8542], ["O", 0.8838, 0.0347, 0.909], ["Al", 0.1921, 0.4918, 0.9444], ["O", 0.9816, 0.1436, 0.8192], ["O", 0.7492, 0.547, 0.8751], ["O", 0.9926, 0.0172, 0.622], ["Nb", 0.5994, 0.9337, 0.654], ["O", 0.6536, 0.6073, 0.6782], ["O", 0.0139, 0.439, 0.8147], ["O", 0.5805, 0.2723, 0.84], ["O", 0.5634, 0.4262, 0.9228], ["Nb", 0.0045, 0.5887, 0.8282], ["Al", 0.8277, 0.0133, 0.9453], ["Al", 0.6992, 0.2969, 0.8123], ["O", 0.7219, 0.3305, 0.9615], ["O", 0.1616, 0.879, 0.9631], ["Al", 0.9116, 0.9801, 0.6849], ["O", 0.861, 0.5426, 0.6669], ["O", 0.3609, 0.198, 0.965], ["O", 0.3896, 0.0469, 0.8087], ["Al", 0.8013, 0.0918, 0.8836], ["O", 0.7167, 0.1285, 0.7279], ["O", 0.4971, 0.5222, 0.9662], ["Nb", 0.8858, 0.1134, 0.7432], ["O", 0.4883, 0.4551, 0.7331], ["O", 0.659, 0.8735, 0.9595], ["O", 0.6141, 0.7934, 0.6255], ["O", 0.9636, 0.7394, 0.8207], ["O", 0.6942, 0.3828, 0.7127], ["O", 0.3075, 0.4672, 0.6685], ["Nb", 0.1359, 0.3727, 0.6962], ["Al", 0.4782, 0.8191, 0.9486], ["O", 0.3216, 0.4924, 0.9181], ["Nb", 0.4242, 0.1368, 0.7669], ["Al", 0.3174, 0.3527, 0.7465], ["Nb", 0.4868, 0.9863, 0.8995], ["O", 0.8709, 0.9715, 0.7199], ["O", 0.3291, 0.66, 0.961], ["Al", 0.5011, 0.3251, 0.6368], ["O", 0.5013, 0.4852, 0.6246], ["O", 0.537, 0.9082, 0.8106], ["Al", 0.0412, 0.0498, 0.8932], ["O", 0.9711, 0.4871, 0.6193], ["O", 0.9382, 0.9572, 0.9618], ["O", 0.4804, 0.8241, 0.9121], ["O", 0.25, 0.4432, 0.7643], ["O", 0.2044, 0.7351, 0.8185], ["O", 0.2599, 0.3091, 0.8132], ["O", 0.2989, 0.9247, 0.9119], ["Nb", 0.7332, 0.0031, 0.8153], ["O", 0.1397, 0.2235, 0.8836], ["O", 0.4894, 0.7557, 0.671], ["Nb", 0.8537, 0.3941, 0.6485], ["Al", 0.1225, 0.172, 0.7949], ["Nb", 0.295, 0.3269, 0.8504], ["Al", 0.0883, 0.3507, 0.8866], ["Nb", 0.9947, 0.1881, 0.6404], ["O", 0.843, 0.1917, 0.6219], ["Nb", 0.218, 0.5843, 0.7523], ["O", 0.4585, 0.958, 0.9617], ["O", 0.7734, 0.0431, 0.7744], ["O", 0.0528, 0.1477, 0.6752], ["Nb", 0.3554, 0.8576, 0.7971], ["O", 0.7851, 0.2036, 0.8196], ["O", 0.6832, 0.0993, 0.9056], ["Al", 0.4212, 0.1151, 0.843], ["O", 0.3712, 0.7385, 0.7699], ["O", 0.1462, 0.3066, 0.6201], ["O", 0.4529, 0.9985, 0.8622], ["O", 0.5239, 0.9979, 0.6838], ["Al", 0.6474, 0.4542, 0.8483], ["O", 0.487, 0.3127, 0.6735], ["O", 0.0033, 0.3498, 0.6633], ["O", 0.311, 0.2181, 0.7674], ["Al", 0.6442, 0.3289, 0.9287], ["O", 0.3002, 0.1588, 0.8549], ["O", 0.034, 0.4886, 0.9629], ["O", 0.9765, 0.6981, 0.9142]]}, "structure_after_r2scan": {"lattice_angstrom": [[9.567, 5.524, 0.0], [-9.567, 5.524, 0.0], [0.0, 0.0, 47.954]], "sites_fractional": [["Ga", 0.9984, 0.5004, 0.583], ["Ga", 0.1643, 0.8363, 0.5868], ["Ga", 0.9964, 0.0025, 0.5826], ["Ga", 0.1649, 0.3314, 0.5823], ["Ga", 0.329, 0.6636, 0.5841], ["Ga", 0.3318, 0.1638, 0.5856], ["Ga", 0.4977, 0.4968, 0.5853], ["Ga", 0.657, 0.8276, 0.5874], ["Ga", 0.4985, 0.9986, 0.5861], ["Ga", 0.6662, 0.336, 0.5855], ["Ga", 0.831, 0.6681, 0.5861], ["Ga", 0.8296, 0.1693, 0.5832], ["N", 0.1651, 0.6692, 0.5722], ["N", 0.3332, 0.9978, 0.5723], ["N", 0.1663, 0.1647, 0.5707], ["N", 0.333, 0.498, 0.5713], ["N", 0.4955, 0.8311, 0.5719], ["N", 0.5002, 0.3342, 0.5716], ["N", 0.6633, 0.6655, 0.5729], ["N", 0.8242, 0.9971, 0.5723], ["N", 0.6627, 0.1683, 0.572], ["N", 0.8302, 0.5028, 0.5716], ["N", 0.9954, 0.8337, 0.5715], ["N", 0.9987, 0.3334, 0.5702], ["Ga", 0.1669, 0.668, 0.5312], ["Ga", 0.3334, 0.9995, 0.5316], ["Ga", 0.1674, 0.1662, 0.5304], ["Ga", 0.3341, 0.5, 0.5306], ["Ga", 0.5, 0.8336, 0.5313], ["Ga", 0.5002, 0.3336, 0.5311], ["Ga", 0.6665, 0.6668, 0.5317], ["Ga", 0.8312, 0.9988, 0.5311], ["Ga", 0.6653, 0.1669, 0.5311], ["Ga", 0.8321, 0.5006, 0.531], ["Ga", 0.9995, 0.8328, 0.5311], ["Ga", 0.9998, 0.3334, 0.5301], ["N", 0.0, 0.5, 0.5176], ["N", 0.1667, 0.8333, 0.5176], ["N", 0.0, 0.0, 0.5176], ["N", 0.1667, 0.3333, 0.5176], ["N", 0.3333, 0.6667, 0.5176], ["N", 0.3333, 0.1667, 0.5176], ["N", 0.5, 0.5, 0.5176], ["N", 0.6667, 0.8333, 0.5176], ["N", 0.5, 0.0, 0.5176], ["N", 0.6667, 0.3333, 0.5176], ["N", 0.8333, 0.6667, 0.5176], ["N", 0.8333, 0.1667, 0.5176], ["Ga", 0.0, 0.5, 0.4768], ["Ga", 0.1667, 0.8333, 0.4768], ["Ga", 0.0, 0.0, 0.4768], ["Ga", 0.1667, 0.3333, 0.4768], ["Ga", 0.3333, 0.6667, 0.4768], ["Ga", 0.3333, 0.1667, 0.4768], ["Ga", 0.5, 0.5, 0.4768], ["Ga", 0.6667, 0.8333, 0.4768], ["Ga", 0.5, 0.0, 0.4768], ["Ga", 0.6667, 0.3333, 0.4768], ["Ga", 0.8333, 0.6667, 0.4768], ["Ga", 0.8333, 0.1667, 0.4768], ["N", 0.1667, 0.6667, 0.4634], ["N", 0.3333, 1.0, 0.4634], ["N", 0.1667, 0.1667, 0.4634], ["N", 0.3333, 0.5, 0.4634], ["N", 0.5, 0.8333, 0.4634], ["N", 0.5, 0.3333, 0.4634], ["N", 0.6667, 0.6667, 0.4634], ["N", 0.8333, 1.0, 0.4634], ["N", 0.6667, 0.1667, 0.4634], ["N", 0.8333, 0.5, 0.4634], ["N", 0.0, 0.8333, 0.4634], ["N", 1.0, 0.3333, 0.4634], ["Ga", 0.1667, 0.6667, 0.4226], ["Ga", 0.3333, 1.0, 0.4226], ["Ga", 0.1667, 0.1667, 0.4226], ["Ga", 0.3333, 0.5, 0.4226], ["Ga", 0.5, 0.8333, 0.4226], ["Ga", 0.5, 0.3333, 0.4226], ["Ga", 0.6667, 0.6667, 0.4226], ["Ga", 0.8333, 1.0, 0.4226], ["Ga", 0.6667, 0.1667, 0.4226], ["Ga", 0.8333, 0.5, 0.4226], ["Ga", 0.0, 0.8333, 0.4226], ["Ga", 1.0, 0.3333, 0.4226], ["N", 0.0, 0.5, 0.4093], ["N", 0.1667, 0.8333, 0.4093], ["N", 0.0, 0.0, 0.4093], ["N", 0.1667, 0.3333, 0.4093], ["N", 0.3333, 0.6667, 0.4093], ["N", 0.3333, 0.1667, 0.4093], ["N", 0.5, 0.5, 0.4093], ["N", 0.6667, 0.8333, 0.4093], ["N", 0.5, 0.0, 0.4093], ["N", 0.6667, 0.3333, 0.4093], ["N", 0.8333, 0.6667, 0.4093], ["N", 0.8333, 0.1667, 0.4093], ["Ga", 0.0, 0.5, 0.3685], ["Ga", 0.1667, 0.8333, 0.3685], ["Ga", 0.0, 0.0, 0.3685], ["Ga", 0.1667, 0.3333, 0.3685], ["Ga", 0.3333, 0.6667, 0.3685], ["Ga", 0.3333, 0.1667, 0.3685], ["Ga", 0.5, 0.5, 0.3685], ["Ga", 0.6667, 0.8333, 0.3685], ["Ga", 0.5, 0.0, 0.3685], ["Ga", 0.6667, 0.3333, 0.3685], ["Ga", 0.8333, 0.6667, 0.3685], ["Ga", 0.8333, 0.1667, 0.3685], ["N", 0.1667, 0.6667, 0.3551], ["N", 0.3333, 1.0, 0.3551], ["N", 0.1667, 0.1667, 0.3551], ["N", 0.3333, 0.5, 0.3551], ["N", 0.5, 0.8333, 0.3551], ["N", 0.5, 0.3333, 0.3551], ["N", 0.6667, 0.6667, 0.3551], ["N", 0.8333, 1.0, 0.3551], ["N", 0.6667, 0.1667, 0.3551], ["N", 0.8333, 0.5, 0.3551], ["N", 0.0, 0.8333, 0.3551], ["N", 1.0, 0.3333, 0.3551], ["H", 0.3333, 1.0, 0.3338], ["H", 0.1667, 0.1667, 0.3338], ["H", 0.3333, 0.5, 0.3338], ["H", 0.5, 0.8333, 0.3338], ["H", 0.6667, 0.6667, 0.3338], ["H", 0.6667, 0.1667, 0.3338], ["H", 0.8333, 0.5, 0.3338], ["H", 0.0, 0.8333, 0.3338], ["H", 1.0, 0.3333, 0.3338], ["Ga", 0.0053, 0.5003, 0.9996], ["Ga", 0.17, 0.8383, 0.0011], ["Ga", 0.9949, 0.9948, 0.9995], ["Ga", 0.1713, 0.3325, 0.9998], ["Ga", 0.3317, 0.6622, 0.0006], ["Ga", 0.3383, 0.1699, 0.0022], ["Ga", 0.5027, 0.5033, 0.0034], ["Ga", 0.6678, 0.835, 0.9991], ["Ga", 0.4989, 0.9967, 0.9982], ["Ga", 0.674, 0.332, 0.9979], ["Ga", 0.8339, 0.6651, 0.0018], ["Ga", 0.8363, 0.1692, 0.9985], ["N", 0.1679, 0.6697, 0.013], ["N", 0.3369, 0.002, 0.0137], ["N", 0.1646, 0.1621, 0.0127], ["N", 0.3323, 0.4989, 0.0152], ["N", 0.4999, 0.83, 0.0131], ["N", 0.5091, 0.3361, 0.0136], ["N", 0.6717, 0.6728, 0.014], ["N", 0.8329, 0.0019, 0.0128], ["N", 0.6672, 0.1631, 0.0122], ["N", 0.8372, 0.4984, 0.013], ["N", 0.0014, 0.834, 0.0141], ["N", 0.0026, 0.3318, 0.0131], ["Ga", 0.1666, 0.6668, 0.054], ["Ga", 0.3344, 1.0, 0.0542], ["Ga", 0.1656, 0.166, 0.0538], ["Ga", 0.3324, 0.4999, 0.0549], ["Ga", 0.5002, 0.833, 0.0536], ["Ga", 0.5024, 0.3337, 0.0542], ["Ga", 0.6678, 0.6687, 0.0545], ["Ga", 0.833, 0.0006, 0.0537], ["Ga", 0.6666, 0.1659, 0.0532], ["Ga", 0.8337, 0.4991, 0.0538], ["Ga", 0.0004, 0.834, 0.0544], ["Ga", 0.0001, 0.3326, 0.0537], ["N", 0.0, 0.5, 0.0675], ["N", 0.1667, 0.8333, 0.0675], ["N", 0.0, 0.0, 0.0675], ["N", 0.1667, 0.3333, 0.0675], ["N", 0.3333, 0.6667, 0.0675], ["N", 0.3333, 0.1667, 0.0675], ["N", 0.5, 0.5, 0.0675], ["N", 0.6667, 0.8333, 0.0675], ["N", 0.5, 0.0, 0.0675], ["N", 0.6667, 0.3333, 0.0675], ["N", 0.8333, 0.6667, 0.0675], ["N", 0.8333, 0.1667, 0.0675], ["Ga", 0.0, 0.5, 0.1083], ["Ga", 0.1667, 0.8333, 0.1083], ["Ga", 0.0, 0.0, 0.1083], ["Ga", 0.1667, 0.3333, 0.1083], ["Ga", 0.3333, 0.6667, 0.1083], ["Ga", 0.3333, 0.1667, 0.1083], ["Ga", 0.5, 0.5, 0.1083], ["Ga", 0.6667, 0.8333, 0.1083], ["Ga", 0.5, 0.0, 0.1083], ["Ga", 0.6667, 0.3333, 0.1083], ["Ga", 0.8333, 0.6667, 0.1083], ["Ga", 0.8333, 0.1667, 0.1083], ["N", 0.1667, 0.6667, 0.1217], ["N", 0.3333, 1.0, 0.1217], ["N", 0.1667, 0.1667, 0.1217], ["N", 0.3333, 0.5, 0.1217], ["N", 0.5, 0.8333, 0.1217], ["N", 0.5, 0.3333, 0.1217], ["N", 0.6667, 0.6667, 0.1217], ["N", 0.8333, 1.0, 0.1217], ["N", 0.6667, 0.1667, 0.1217], ["N", 0.8333, 0.5, 0.1217], ["N", 0.0, 0.8333, 0.1217], ["N", 1.0, 0.3333, 0.1217], ["Ga", 0.1667, 0.6667, 0.1625], ["Ga", 0.3333, 1.0, 0.1625], ["Ga", 0.1667, 0.1667, 0.1625], ["Ga", 0.3333, 0.5, 0.1625], ["Ga", 0.5, 0.8333, 0.1625], ["Ga", 0.5, 0.3333, 0.1625], ["Ga", 0.6667, 0.6667, 0.1625], ["Ga", 0.8333, 1.0, 0.1625], ["Ga", 0.6667, 0.1667, 0.1625], ["Ga", 0.8333, 0.5, 0.1625], ["Ga", 0.0, 0.8333, 0.1625], ["Ga", 1.0, 0.3333, 0.1625], ["N", 0.0, 0.5, 0.1758], ["N", 0.1667, 0.8333, 0.1758], ["N", 0.0, 0.0, 0.1758], ["N", 0.1667, 0.3333, 0.1758], ["N", 0.3333, 0.6667, 0.1758], ["N", 0.3333, 0.1667, 0.1758], ["N", 0.5, 0.5, 0.1758], ["N", 0.6667, 0.8333, 0.1758], ["N", 0.5, 0.0, 0.1758], ["N", 0.6667, 0.3333, 0.1758], ["N", 0.8333, 0.6667, 0.1758], ["N", 0.8333, 0.1667, 0.1758], ["Ga", 0.0, 0.5, 0.2166], ["Ga", 0.1667, 0.8333, 0.2166], ["Ga", 0.0, 0.0, 0.2166], ["Ga", 0.1667, 0.3333, 0.2166], ["Ga", 0.3333, 0.6667, 0.2166], ["Ga", 0.3333, 0.1667, 0.2166], ["Ga", 0.5, 0.5, 0.2166], ["Ga", 0.6667, 0.8333, 0.2166], ["Ga", 0.5, 0.0, 0.2166], ["Ga", 0.6667, 0.3333, 0.2166], ["Ga", 0.8333, 0.6667, 0.2166], ["Ga", 0.8333, 0.1667, 0.2166], ["N", 0.1667, 0.6667, 0.23], ["N", 0.3333, 1.0, 0.23], ["N", 0.1667, 0.1667, 0.23], ["N", 0.3333, 0.5, 0.23], ["N", 0.5, 0.8333, 0.23], ["N", 0.5, 0.3333, 0.23], ["N", 0.6667, 0.6667, 0.23], ["N", 0.8333, 1.0, 0.23], ["N", 0.6667, 0.1667, 0.23], ["N", 0.8333, 0.5, 0.23], ["N", 0.0, 0.8333, 0.23], ["N", 1.0, 0.3333, 0.23], ["H", 0.3333, 1.0, 0.2513], ["H", 0.1667, 0.1667, 0.2513], ["H", 0.3333, 0.5, 0.2513], ["H", 0.5, 0.8333, 0.2513], ["H", 0.6667, 0.6667, 0.2513], ["H", 0.6667, 0.1667, 0.2513], ["H", 0.8333, 0.5, 0.2513], ["H", 0.0, 0.8333, 0.2513], ["H", 1.0, 0.3333, 0.2513], ["Al", 0.8963, 0.3447, 0.9411], ["Al", 0.924, 0.2278, 0.8303], ["O", 0.9141, 0.2387, 0.8671], ["O", 0.444, 0.1433, 0.7272], ["O", 0.7822, 0.4426, 0.8185], ["O", 0.1416, 0.8546, 0.6234], ["O", 0.4976, 0.1579, 0.9186], ["O", 0.1598, 0.5222, 0.7161], ["O", 0.8577, 0.1723, 0.9583], ["O", 0.5769, 0.2258, 0.7794], ["Nb", 0.3988, 0.4026, 0.9375], ["Nb", 0.2995, 0.078, 0.931], ["O", 0.992, 0.5437, 0.8627], ["O", 0.2222, 0.4397, 0.8618], ["O", 0.7552, 0.8105, 0.8144], ["O", 0.4826, 0.4325, 0.8422], ["O", 0.0859, 0.9742, 0.8016], ["O", 0.2077, 0.3547, 0.9623], ["O", 0.7844, 0.9972, 0.6634], ["Nb", 0.9432, 0.8672, 0.8263], ["O", 0.8442, 0.7042, 0.625], ["Al", 0.8034, 0.6583, 0.6611], ["O", 0.8145, 0.3924, 0.9131], ["O", 0.0146, 0.1403, 0.7635], ["O", 0.9292, 0.8376, 0.6698], ["O", 0.9506, 0.2512, 0.7204], ["Nb", 0.418, 0.5888, 0.6472], ["O", 0.3582, 0.1812, 0.6223], ["O", 0.0509, 0.3839, 0.9179], ["Nb", 0.5997, 0.1526, 0.7052], ["Al", 0.8779, 0.5392, 0.8901], ["O", 0.5302, 0.9895, 0.624], ["O", 0.6659, 0.3497, 0.6255], ["O", 0.7192, 0.2377, 0.6736], ["O", 0.3034, 0.2265, 0.9139], ["O", 0.8512, 0.6717, 0.9637], ["Al", 0.0032, 0.8669, 0.6349], ["O", 0.0935, 0.9795, 0.9185], ["O", 0.0314, 0.5467, 0.7743], ["Nb", 0.9912, 0.8026, 0.9416], ["O", 0.9719, 0.9159, 0.8634], ["O", 0.3089, 0.9224, 0.763], ["O", 0.2111, 0.2841, 0.7163], ["O", 0.3135, 0.6179, 0.6218], ["Nb", 0.5667, 0.4316, 0.7034], ["O", 0.7154, 0.9723, 0.8539], ["O", 0.8714, 0.0192, 0.9082], ["Al", 0.1912, 0.4878, 0.9437], ["O", 0.9384, 0.0842, 0.8178], ["O", 0.738, 0.5234, 0.8725], ["O", 0.9861, 0.0096, 0.6223], ["Nb", 0.5928, 0.924, 0.6528], ["O", 0.6492, 0.5974, 0.6804], ["O", 0.0141, 0.3975, 0.818], ["O", 0.573, 0.2467, 0.8391], ["O", 0.5653, 0.4244, 0.9229], ["Nb", 0.9935, 0.5515, 0.8246], ["Al", 0.8265, 0.0056, 0.9451], ["Al", 0.6774, 0.2631, 0.8098], ["O", 0.7201, 0.3248, 0.9608], ["O", 0.1556, 0.8678, 0.9624], ["Al", 0.9002, 0.9681, 0.6848], ["O", 0.8556, 0.5346, 0.6677], ["O", 0.3547, 0.1912, 0.9642], ["O", 0.37, 0.025, 0.809], ["Al", 0.7899, 0.0786, 0.8832], ["O", 0.69, 0.109, 0.7308], ["O", 0.5004, 0.5218, 0.9665], ["Nb", 0.8515, 0.0762, 0.7438], ["O", 0.4687, 0.4356, 0.7346], ["O", 0.6595, 0.867, 0.9596], ["O", 0.6094, 0.7921, 0.6252], ["O", 0.9455, 0.7059, 0.822], ["O", 0.682, 0.3723, 0.7152], ["O", 0.2903, 0.4588, 0.6704], ["Nb", 0.1092, 0.3497, 0.6986], ["Al", 0.4787, 0.8139, 0.9488], ["O", 0.3305, 0.5011, 0.9195], ["Nb", 0.3976, 0.1157, 0.7658], ["Al", 0.2981, 0.3373, 0.7482], ["Nb", 0.4794, 0.9796, 0.8999], ["O", 0.8482, 0.9454, 0.7192], ["O", 0.327, 0.6578, 0.9614], ["Al", 0.4942, 0.3196, 0.6378], ["O", 0.4938, 0.4803, 0.6258], ["O", 0.5078, 0.8679, 0.8112], ["Al", 0.0275, 0.0333, 0.8913], ["O", 0.963, 0.4778, 0.62], ["O", 0.9398, 0.953, 0.9614], ["O", 0.478, 0.8205, 0.9124], ["O", 0.2236, 0.4205, 0.7665], ["O", 0.1913, 0.7124, 0.8192], ["O", 0.2051, 0.2752, 0.8162], ["O", 0.2931, 0.9226, 0.9125], ["Nb", 0.7051, 0.9503, 0.8152], ["O", 0.1197, 0.2036, 0.8803], ["O", 0.4827, 0.7474, 0.6707], ["Nb", 0.8434, 0.3849, 0.6491], ["Al", 0.099, 0.1361, 0.7944], ["Nb", 0.2908, 0.3194, 0.8503], ["Al", 0.0832, 0.3414, 0.8845], ["Nb", 0.9869, 0.1801, 0.6407], ["O", 0.8347, 0.182, 0.6222], ["Nb", 0.1755, 0.5519, 0.7563], ["O", 0.4658, 0.9566, 0.9613], ["O", 0.7352, 0.9815, 0.7737], ["O", 0.0422, 0.1364, 0.6757], ["Nb", 0.3358, 0.8386, 0.7978], ["O", 0.7563, 0.1626, 0.8145], ["O", 0.6778, 0.0983, 0.9046], ["Al", 0.4084, 0.097, 0.8434], ["O", 0.3322, 0.7127, 0.7687], ["O", 0.138, 0.299, 0.6203], ["O", 0.4416, 0.9815, 0.8625], ["O", 0.5179, 0.9898, 0.6835], ["Al", 0.6408, 0.4304, 0.8453], ["O", 0.4808, 0.3053, 0.6744], ["O", 0.9919, 0.3377, 0.6638], ["O", 0.2806, 0.1966, 0.7693], ["Al", 0.6445, 0.3248, 0.9279], ["O", 0.2962, 0.148, 0.8563], ["O", 0.0327, 0.4818, 0.962], ["O", 0.9681, 0.688, 0.9121]]}, "definitions": "The barrier for holes is the channel's valence edge less the insulator's, and that for electrons is the insulator's conduction edge less the channel's. By our own rule, the glass's valence edge passes over one filled level for every 20 anions, which in oxides usually puts it 0.2 to 0.7 eV under the highest, and with nitrogen can put it further. Its conduction edge passes over up to as many empty levels that are spread over fewer than ten atoms.", "run_times": ["r²SCAN and HSE06 on the channel's crystal (4 atoms): 11 s on 16 vCPUs (Intel Xeon).", "melt, quench and vibrations of the glass with PET-MAD, 6 runs (108 atoms): 1,263 to 2,820 s each on 4 vCPUs (AMD EPYC, Intel Xeon).", "r²SCAN relaxation of the glass in the DFT code, 6 runs (108 atoms): 169 to 514 s each on 16 vCPUs (AMD EPYC, Intel Xeon).", "levels of the glass in the DFT code, once with HSE06 and twice with dielectric-dependent PBE0, 6 runs (108 atoms): 266 to 486 s each on 16 vCPUs (AMD EPYC, Intel Xeon).", "melt and quench of the insulator on the channel with PET-MAD, 10 runs (291 atoms): 1,407 to 2,378 s each on 16 vCPUs (AMD EPYC).", "r²SCAN relaxation of the stack in the DFT code, 10 runs (381 atoms): 387 to 877 s each on 16 vCPUs (AMD EPYC, Intel Xeon)."]}